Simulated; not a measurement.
{"formula": "Y6RuTe5", "space_group": "C2/m", "property": "Mössbauer parameters", "of": {"nucleus": "99Ru"}, "method": {"name": "r²SCAN+rVV10", "program": "dft", "known_error": "In our tests its isomer shifts missed 11 measured ones by 0.06 mm/s on average, of a range of 1.9."}, "notes": ["The parameters are for atoms at rest. Velocities are for the γ ray of 89.4 keV. The coupling is eQVzz, for the excited level's tabulated quadrupole moment Q of +231 mb (Stone, IAEA, INDC(NDS)-0833, 2021).", "The hyperfine field rests on the calculated magnetic order, leaves out its orbital and dipolar parts, which can be as large, and isn't given as a value. In our tests on two oxides, with parallel spins, it was 0.9 and 2.9 times the measured one.", "The isomer shift is against Ru metal, from the density at the nucleus by a straight line that is fitted to the measured shifts of 11 sites. Four of those are complex ions, which we calculated in salts of our own choice. We haven't compared this nucleus's calculated couplings with measured ones.", "Spin–orbit coupling is left out, which can move the gradients at and beside Te. In our tests it moved some heavy elements' by next to nothing, and Bi's in Bi₂Se₃ by over half.", "The gradients are those of the magnetic state, whose order, uneven filling of the orbitals or slight distortion can give a site a gradient or an asymmetry that the structure's symmetry forbids."], "caution": "The crystal's structure or ground state is in some doubt; see the notes after the results.", "structure": {"cell": {"a": 7.566, "b": 13.062, "c": 7.506, "beta": 109.6}, "sites": [["Y", "4i", 0.2144, 0, 0.7707], ["Y", "8j", 0.2182, 0.1465, 0.2204], ["Ru", "2a", 0, 0, 0], ["Te", "2d", 0, 0.5, 0.5], ["Te", "4g", 0, 0.3358, 0], ["Te", "4h", 0, 0.1789, 0.5]], "relaxed_in": "r²SCAN+rVV10", "starting_structure": "a guess, made by putting other elements into another crystal's structure, and relaxing or resizing it with learned potentials"}, "values": {"sites": {"Ru": {"isomer_shift_mm_per_s": 0.48, "quadrupole_coupling_mm_per_s": -0.65, "Vzz_1e21_V_per_m2": -8.41, "asymmetry": 0.3, "Vzz_axis": "at 58° to its shortest bond (to Y)", "contact_hyperfine_field_T": null}}}, "ground_state": {"method": "r²SCAN+rVV10", "program": "dft", "energy_above_hull_meV_per_atom": 0, "magnetic_order": "antiferromagnetic", "kind_of_order_is_decided_in_this_method": false}, "notes_on_the_results": {"notes": ["At Ru the calculation gives a contact hyperfine field of size 10.2 T.", "By Löwdin's projections, Ru's d orbitals hold 7.48 electrons, and dxy + dx²−y² − (dxz + dyz)/2 − dz² is +0.02, with z along the axis of Vzz. These counts move charge from anions to cations, so they compare only between sites with like neighbours, and to about 0.03 electron. A positive imbalance makes Vzz more positive, but uneven p orbitals, which aren't counted, often outweigh it.", "The remaining notes are on the crystal's structure and ground state.", "The magnetic order is undecided, since the lowest states are too close to rank with confidence. DFT often gives a metal weak moments that the real one lacks, so this one's may not be real.", "In its magnetic order, a distortion strains the crystal by up to 0.3%, which is averaged out in the structure that is given."]}, "run_times": {"this_property": ["r²SCAN+rVV10 single point with electric field gradients (24 atoms, 324 k-points, spin-polarised): 3.5 min on 32 vCPUs (AMD EPYC).", "r²SCAN+rVV10 single point with electric field gradients (24 atoms, 144 k-points, spin-polarised): 3.1 min on 16 vCPUs (AMD EPYC).", "r²SCAN+rVV10 single point (24 atoms, 144 k-points, spin-polarised): 4.5 min on 16 vCPUs (AMD EPYC).", "Together these used 3.9 vCPU-hours."]}}